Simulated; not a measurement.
{"formula": "C4H6EuN3O7", "space_group": "P3_221", "property": "band gap and magnetic moments under pressure", "method": {"name": "r²SCAN+rVV10, from cells of slightly less and more volume with the shape and atoms relaxed, at 0 K", "program": "dft", "known_error": "In our tests of r²SCAN on nine mostly stiff crystals without moments, the gap's dE/d ln V was on average 1.0 eV from the measured one and its dE/dP 7 meV per GPa, though a soft crystal's error per GPa can be many times that, and those tests say nothing of a magnet's slopes."}, "notes": ["The remaining notes are on the crystal's structure and ground state.", "r²SCAN puts Eu's filled 4f levels too high, which narrows the gap of a compound of divalent Eu or closes it, and its volume can be 5% too small. It also binds trivalent Eu too weakly, by about 0.6 eV for each Eu atom beyond its usual error, in our test against measurement.", "Beside the open 4f shell of trivalent Ce, Eu or Yb, the gap in r²SCAN+rVV10 usually opens at the 4f levels, and was 4 to 8 times too narrow in our tests on five oxides.", "r²SCAN+rVV10 can choose the wrong magnetic order, or give one to a crystal that really has none."], "caution": "Some of these results are doubtful; see the notes after them.", "structure": {"cell": {"a": 8.711, "c": 9.732}, "sites": [["Eu", "3a", 0.2253, 0, "2/3"], ["C", "6c", 0.0412, 0.7121, 0.3972], ["C", "6c", 0.098, 0.6219, 0.4952], ["O", "3b", 0.7553, 0, "1/6"], ["O", "6c", 0.0621, 0.465, 0.4768], ["O", "6c", 0.1823, 0.7122, 0.5992], ["O", "6c", 0.3387, 0.5209, 0.6656], ["N", "3a", 0.9263, 0, "2/3"], ["N", "6c", 0.0647, 0.8716, 0.433], ["H", "6c", 0.073, 0.721, 0.8909], ["H", "6c", 0.2893, 0.5986, 0.6489], ["H", "6c", 0.1322, 0.5368, 0.0181]], "relaxed_in": "r²SCAN+rVV10", "starting_structure": "a measured one from the Crystallography Open Database"}, "values": {"gap_slope_with_pressure_meV_per_GPa": null, "gap_slope_with_log_volume_eV": null, "least_direct_gap_slope_with_log_volume_eV": null, "log_moment_slope_with_log_volume": null, "hydrostatic_bulk_modulus_GPa": null}, "ground_state": {"method": "r²SCAN+rVV10", "program": "dft", "energy_above_hull_meV_per_atom": 148, "band_gap_eV": 0.52, "magnetic_order": "ferrimagnetic", "kind_of_order_is_decided_in_this_method": false}, "notes_on_the_results": {"notes": ["Under pressure no slope is given, since this state's structure is not its own minimum.", "Its elastic constants didn't settle whether the structure is mechanically stable, and these results are for it with its symmetry kept.", "The remaining notes are on the crystal's structure and ground state.", "The crystal's relaxation moved far from the starting structure.", "Its Eu has a moment of about 6 μB, which marks it as trivalent, or nearly so. The real trivalent ion has no moment in its ground state, since its orbital moment, which is left out here, cancels its spin. r²SCAN+rVV10 also puts its one empty majority-spin 4f level at or just above the Fermi level, which closes any real gap or makes it far too narrow.", "The magnetic order is undecided, since the lowest states are too close to rank with confidence.", "Relaxing the crystal in its magnetic order failed or led to another order, so its structure is not its own minimum."]}}